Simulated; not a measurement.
{"formula": "K4Ce3PuSe8", "space_group": "R-3m", "property": "effective masses", "method": {"name": "r²SCAN+rVV10 without spin–orbit coupling or phonons, as the bare bands' conductivity masses, averaged over each edge's carriers at 300 K", "program": "The DFT code and BoltzTraP2 26.3.1"}, "notes": ["A carrier's mass is the harmonic mean over directions.", "The distance to the next band is the least at one k-point, among the states within 0.1 eV of the edge.", "The masses are averaged over magnetic domains.", "The moments are held in their order, which a real crystal may have lost at 300 K. Another order, even of nearly the same energy, can halve or double a heavy mass.", "Values are capped at 50 mₑ. A heavier mass is only rough, and the interpolation's noise can make it far too light.", "The calculated cell is nearly 8 copies of a smaller one. That folds the bands, so the next band can be the same one, brought from another wavevector.", "In reality an actinide's 5f bands are much changed by spin–orbit coupling and by correlation, which are left out, so the figures for any edge that is made of them are only a rough guide.", "The remaining notes are on the crystal's structure and ground state.", "r²SCAN leaves the 4f electron of trivalent Ce at the Fermi level, which can make an insulator a metal. A partly filled 4f shell has several states in r²SCAN, and a calculation can end in one that is up to 0.1 eV per atom above the lowest.", "A partly filled 5f shell has several states in r²SCAN, and a calculation can end in one that is up to 0.1 eV per atom above the lowest, with another gap and another ranking of the magnetic orders.", "r²SCAN puts the filled 5f levels of plutonium too high and the empty ones too low, so the real gap may be much wider than r²SCAN's.", "r²SCAN+rVV10 can choose the wrong magnetic order, or give one to a crystal that really has none."], "caution": "Some of these results are doubtful; see the notes after them.", "structure": {"cell": {"a": 8.707, "c": 22.55}, "sites": [["K", "3a", 0, 0, 0], ["K", "9e", 0.5, 0, 0], ["Ce", "9d", 0.5, 0, 0.5], ["Pu", "3b", 0, 0, 0.5], ["Se", "6c", 0, 0, 0.2383], ["Se", "18h", 0.1651, 0.8349, 0.5707]], "relaxed_in": "r²SCAN+rVV10", "starting_structure": "a calculated one from the Alexandria database"}, "values": {"electron_mass_mₑ": "over 50", "electron_masses_by_direction_mₑ": {"in the ab plane": "over 50", "along c": "over 50"}, "electron_density_of_states_mass_mₑ": 14, "effective_density_of_conduction_states_at_300_K_per_cm3": 1.4e+21, "distance_to_the_next_conduction_band_of_its_spin_eV": 0.05, "hole_mass_mₑ": "over 50", "hole_masses_by_direction_mₑ": {"in the ab plane": "over 50", "along c": "over 50"}, "hole_density_of_states_mass_mₑ": 20, "effective_density_of_valence_states_at_300_K_per_cm3": 2.3e+21, "distance_to_the_next_valence_band_of_its_spin_eV": 0.02}, "ground_state": {"method": "r²SCAN+rVV10", "program": "dft", "energy_above_hull_meV_per_atom": 1, "magnetic_order": "antiferromagnetic", "kind_of_order_is_decided_in_this_method": false}, "notes_on_the_results": {"notes": ["Electrons: 88 mₑ in the ab plane and 480 along c, with a harmonic mean of 120. Their density-of-states mass, with all bands and valleys, is 14.3 mₑ. At the edge's own wavevector, the next band of its spin lies 0.13 eV higher. Among the states within 0.1 eV of the edge, that vertical distance falls to about 0.05 eV.", "Holes: 310 mₑ in the ab plane and 5600 along c, with a harmonic mean of 460. Their density-of-states mass, with all bands and valleys, is 20.2 mₑ. At the edge's own wavevector, the next band of its spin lies 0.03 eV lower. Among the states within 0.1 eV of the edge, that vertical distance falls to about 0.02 eV.", "The gap of these bands, 0.40 eV, is well under HSE06's, 2.69, so their edges may be other states than the real ones, or have other shapes.", "The conduction band may be cerium's 4f, which r²SCAN misplaces.", "The remaining notes are on the crystal's structure and ground state.", "The ground state's moments on plutonium are the spins alone, without the orbital moments that spin–orbit coupling brings. The real moments on plutonium, and their order, may be quite different, or they may vanish.", "The ground state's band edges weren't searched for again with spin–orbit coupling, so its gap with that may be too wide."], "on_the_method": {"known_error": "We have no test on magnets or on bands as narrow as its electrons' and holes', whose masses depend strongly on the functional, and whose real carriers often hop as small polarons."}}, "run_times": {"this_property": ["r²SCAN+rVV10 single point with band energies, 5 runs (32 atoms, 48 k-points, spin-polarised): from 18 min (bands at 1 k-point) to 78 min (bands at 320 k-points) on 16 vCPUs (Intel Xeon), summing to 3.6 h.", "BoltzTraP2, band interpolation and Boltzmann transport (32 atoms, 10 bands, 21 irreducible k-points): 3 s on 4 vCPUs (Intel Xeon).", "Together these used 57 vCPU-hours."]}}